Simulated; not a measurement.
{"case": "Co in place of Pt at the interface of PtSi(001) on Si(001)", "method": "The results below are calculated by density functional theory, and not measured. Each follows the name of its functional. The learned potential PET-MAD relaxed 264 starting structures. From its lowest and undistorted sites, r²SCAN in our DFT code (PAW, 500 eV, Gaussian smearing of 0.1 eV) relaxed 24 to 0.02 eV/Å on a shifted 2×2 k-mesh, and gave the listed sites' values on 4×4. The slab has a dipole correction. Its two ends are held, at the distance that PET-MAD's relaxation or else the clean cell gave, unless r²SCAN's stress across it was over 0.3 GPa and so reset that. HSE06, also in our DFT code, ran on the whole cell at r²SCAN's structures. Its value is its difference from r²SCAN on 2×2, added to r²SCAN's. Taking that on 2×2 with another shift instead moves the energies and shifts that are given by up to 0.02 eV. Band edges are the bulk crystal's in the same functional, placed in the cell by the potential at its atoms. A site has spin only where a moment is given. Nothing has spin–orbit coupling.", "check_against_measurements": "This method failed its check against measurements: r²SCAN missed 14 segregation and partition energies at silicides and germanides by 0.46 eV (root mean square), against 0.28 eV for guessing zero, though nearly all of those rest on one study each and about half weren't at equilibrium. Its shifts at the lowest site missed 22 measured changes in the effective barrier, mostly at unknown densities of dopant, by 0.26 eV, against 0.29 eV for guessing no change, and had the right sign for only 11 of the 15 that were 0.1 eV or more. No measurement tested the segregation energy from the semiconductor's interior, which site is lowest, the barriers themselves, or any value in HSE06 or at the lower density.", "numerical_checks": "In 24 cases at contacts, r²SCAN single points in VASP came within 0.08 eV of our DFT code's for one segregation energy each and any shift, and a finer k-mesh moved those by up to 0.04 eV. A longer search found no lower site for that energy but for a form of Se in Si that only a dense sheet can take. A slab thinner by a fifth moved four dopants' energies at one contact by up to 0.07 eV from the semiconductor's interior and 0.13 eV from the metal's.", "limits": "This is one ordered interface at 0 K, with one dopant atom in each cell. It has no steps, dislocations, vacancies, clusters or second phases, which can dominate a real sample, and nothing tests whether so much of the dopant would dissolve.", "interface": "Calculated figures here are r²SCAN's, unless another method is named. PtSi (MnP type, space group Pnma, with a = 5.61, b = 3.61 and c = 5.95 Å before straining) is laid with its (001) face on Si(001), and its [0 1 0] direction along the semiconductor's [1 0 0]. The semiconductor has r²SCAN's own lattice, and the contact is strained to fit it, by +0.5% along that direction and −3.0% across it. That leaves it under a mean compression of 2.9 GPa, which a relaxed film lacks. That stress raises a dopant's energy inside the contact by about 0.09 eV for each 5 Å³ that it adds, and does the opposite for one that shrinks the crystal. This orientation was picked because it fits a small cell, and needn't be the one in which a real film grows. Inside the contact, atoms have relaxed 0.07 Å (root mean square) off the strained crystal's sites. The Si ends in a plane of 8 Si, with 2 bonds between those atoms. The next plane has 2 Si, and the one over it 6 Si. The bonds from the semiconductor to the contact, up to 1.2 times the sum of the covalent radii, are 10 Si–Si of 2.32 to 2.49 Å and 2 Si–Pt of 2.44 Å. The contact lacks 1 Pt, whose site 2.6 Å over the boundary is empty. The slab has 29 Å of the semiconductor under 15 Å of the contact. The contact's far face is held on the strained crystal's sites, and is bare. Hydrogen closes every bond of the semiconductor's far face. The learned potential PET-MAD searched over where each crystal ends and how the two lie, with single atoms of Pt and Si added or removed, and r²SCAN relaxed 10 of its lowest structures. The lowest of those was taken. Short anneals with that potential then found no lower arrangement of the same atoms. The search may have missed a lower structure, and kept only abrupt ones, so any mixing or further reaction of the two crystals is left out. The structure wasn't compared with a measured one.", "definitions": "The segregation energy is that of the cell with Co on the lowest site found at the interface, less that with it on the lowest found in one side's interior, both in place of Pt. It is negative where the dopant prefers the interface, which reaches from about 2.7 Å under the boundary to 3.6 Å over it. The boundary is the height at which Si, below, meets PtSi. The energies in sites count from that lowest site at the interface. Every cell is neutral and has one dopant, so in an interior too the dopants form a sheet. Its carriers can pass to the other side, 1 to 2 nm away, so that reference isn't a bulk crystal's at a set Fermi level. The shift is the doped cell's barrier for electrons less the clean cell's, from the electrostatic potential at the deep atoms of each side, so that it includes any band bending in the first 1 to 2 nm. The barrier for holes changes by as much the other way. A barrier lies between the Fermi level and a band edge of bulk Si, and is negative where the Fermi level is in that band. Co was also tried in place of Si or as an interstitial, with DFT only where the potential put that near the lowest. Sites that replace different atoms are compared at the chemical potentials that the crystals Si and PtSi set.", "warnings": ["There is no value at a lower density, so how far the results are from a lone dopant's is untested.", "Some of these results are doubtful; see the notes after them."], "dopant_density_in_1e14_per_cm2": 0.84, "segregation_energy_eV": {"from the interior of PtSi": {"r2SCAN": 0.29, "HSE06": 0.38}}, "electron_barrier_shift_eV": {"r2SCAN": -0.01, "HSE06": -0.02}, "lowest_site_at_the_interface": {"relaxed_in": "r2SCAN", "place": "the fourth atomic layer of PtSi", "sort": "in place of Pt", "height_over_the_boundary_A": 2.8, "neighbours": "5 Si at 2.18 to 2.45 Å and 4 Pt at 2.76 to 2.80 Å", "replaces_atom": 225, "largest_move_of_another_atom_A": 0.8}, "barriers_eV": {"r2SCAN": {"clean": {"for electrons": 0.75, "for holes": 0.03}, "doped": {"for electrons": 0.74, "for holes": 0.04}}, "HSE06": {"clean": {"for electrons": 1.0, "for holes": 0.15}, "doped": {"for electrons": 0.98, "for holes": 0.17}}}, "over_all_sorts_of_site_in_r2SCAN": {"lowest_sort": {"at the interface": "in place of Pt", "inside Si": "as an interstitial", "inside PtSi": "in place of Pt"}, "segregation_energy_eV": {"from the interior of Si": -2.15, "from the interior of PtSi": 0.29}, "electron_barrier_shift_eV": -0.01}, "sites": [{"relaxed_in": "r2SCAN", "place": "the interior of Si", "sort": "as an interstitial", "height_over_the_boundary_A": -14.3, "neighbours": "10 Si at 2.40 to 2.73 Å", "moment_muB": {"r2SCAN": 1.4}, "counts_as_the_interface": false, "energy_eV": {"r2SCAN": 2.15}, "raises_the_upper_ends_levels_against_the_lowers_by_eV": {"r2SCAN": 0.7}}, {"relaxed_in": "r2SCAN", "place": "the third atomic layer of PtSi", "sort": "in place of Pt", "height_over_the_boundary_A": 1.9, "neighbours": "7 Si at 2.23 to 2.68 Å and 1 Pt at 2.79 Å", "replaces_atom": 216, "counts_as_the_interface": true, "energy_eV": {"r2SCAN": 0.2}, "electron_barrier_shift_eV": {"r2SCAN": -0.1}}, {"relaxed_in": "r2SCAN", "place": "the fourth atomic layer of PtSi", "sort": "in place of Pt", "height_over_the_boundary_A": 2.7, "neighbours": "5 Si at 2.32 to 2.64 Å and 4 Pt at 2.75 to 2.85 Å", "replaces_atom": 211, "moved_off_that_site_A": 0.6, "moment_muB": {"r2SCAN": 1.2}, "counts_as_the_interface": true, "energy_eV": {"r2SCAN": 0.2}, "electron_barrier_shift_eV": {"r2SCAN": 0.03}}, {"relaxed_in": "r2SCAN", "place": "the fourth atomic layer of PtSi", "sort": "in place of Pt", "height_over_the_boundary_A": 2.8, "neighbours": "5 Si at 2.19 to 2.51 Å and 4 Pt at 2.73 to 2.84 Å", "replaces_atom": 232, "largest_move_of_another_atom_A": 0.8, "counts_as_the_interface": true, "energy_eV": {"r2SCAN": 0.1, "HSE06": 0.07}, "electron_barrier_shift_eV": {"r2SCAN": 0.04, "HSE06": 0.13}}, {"relaxed_in": "r2SCAN", "place": "the fourth atomic layer of PtSi", "sort": "in place of Pt", "height_over_the_boundary_A": 2.8, "neighbours": "5 Si at 2.18 to 2.45 Å and 4 Pt at 2.76 to 2.80 Å", "replaces_atom": 225, "largest_move_of_another_atom_A": 0.8, "counts_as_the_interface": true, "energy_eV": {"r2SCAN": 0.0, "HSE06": 0.0}, "electron_barrier_shift_eV": {"r2SCAN": -0.01, "HSE06": -0.02}}, {"relaxed_in": "r2SCAN", "place": "the interior of PtSi", "sort": "in place of Pt", "height_over_the_boundary_A": 7.9, "neighbours": "6 Si at 2.27 to 2.66 Å and 4 Pt at 2.75 to 2.99 Å", "replaces_atom": 276, "counts_as_the_interface": false, "energy_eV": {"r2SCAN": -0.29, "HSE06": -0.38}}, {"relaxed_in": "r2SCAN", "place": "the interior of PtSi", "sort": "in place of Pt", "height_over_the_boundary_A": 7.9, "neighbours": "6 Si at 2.26 to 2.73 Å and 4 Pt at 2.76 to 2.92 Å", "replaces_atom": 302, "counts_as_the_interface": false, "energy_eV": {"r2SCAN": -0.25}}], "change_in_an_electrons_potential_energy": {"about": "In r²SCAN, with the dopant on that lowest site: the median over the other atoms in slices of 4 Å, against the deep atoms of Si.", "height_over_the_boundary_A": [-29, -27, -22, -18, -14, -10, -6, -2, 2, 6, 10, 14], "eV": [0.0, 0.0, 0.0, 0.0, 0.0, 0.0, 0.0, 0.01, 0.03, 0.02, 0.01, 0.01]}, "structures": {"about": "Cartesian positions in Å, both relaxed in r²SCAN. The doped one has the lowest site at the interface, and began from PET-MAD's relaxed structure. Atoms count from 1.", "cell": [[7.6993, 7.6993, 0.0], [-7.6993, 7.6993, 0.0], [0.0, 0.0, 58.7705]], "boundary_z": 37.02, "held_atoms": [1, 2, 9, 10, 17, 18, 25, 26, 33, 34, 41, 42, 49, 50, 57, 58, 65, 66, 67, 68, 69, 70, 71, 72, 73, 74, 75, 76, 77, 78, 79, 80, 245, 246, 247, 248, 258, 259, 260, 261, 271, 272, 273, 274, 284, 285, 286, 287, 297, 298, 299, 300, 310, 311, 312, 313], "clean": ["Si 7.388 7.701 7.873", "Si 0.037 1.927 9.159", "Si -5.742 5.777 10.518", "Si -5.779 7.702 11.878", "Si 3.845 11.553 13.239", "Si -3.850 5.779 14.600", "Si -1.925 1.930 15.961", "Si -1.925 3.855 17.322", "Si -0.311 3.851 7.873", "Si 0.037 5.776 9.159", "Si -5.742 9.627 10.518", "Si 1.921 3.853 11.878", "Si -3.854 7.703 13.239", "Si -3.850 9.629 14.600", "Si -1.925 5.780 15.960", "Si -1.925 7.705 17.322", "Si 3.539 11.551 7.873", "Si -3.813 5.776 9.159", "Si -1.892 1.928 10.518", "Si -1.929 3.853 11.878", "Si 7.695 7.703 13.239", "Si -0.001 1.929 14.599", "Si -5.775 5.780 15.960", "Si -5.775 7.705 17.321", "Si -4.161 7.701 7.873", "Si -3.813 9.626 9.159", "Si -1.892 5.777 10.518", "Si -1.929 7.702 11.878", "Si -0.004 3.854 13.239", "Si 0.000 5.779 14.599", "Si 1.924 1.930 15.960", "Si 1.924 3.855 17.322", "Si 3.538 3.851 7.873", "Si 3.886 5.776 9.159", "Si -1.892 9.627 10.518", "Si -1.929 11.552 11.878", "Si -0.004 7.703 13.239", "Si -0.001 9.629 14.599", "Si 1.924 5.780 15.961", "Si 1.924 7.705 17.322", "Si 3.538 7.701 7.873", "Si 3.886 9.626 9.159", "Si -1.892 13.477 10.518", "Si 5.770 7.702 11.878", "Si -0.004 11.553 13.239", "Si -0.001 13.478 14.599", "Si 1.924 9.629 15.960", "Si 1.924 11.555 17.322", "Si -0.311 7.701 7.873", "Si 0.037 9.626 9.159", "Si 1.957 5.777 10.518", "Si 1.921 7.703 11.878", "Si 3.845 3.854 13.239", "Si 3.849 5.779 14.600", "Si -1.925 9.629 15.961", "Si -1.925 11.555 17.322", "Si -0.311 11.551 7.873", "Si 0.037 13.476 9.159", "Si 1.957 9.627 10.518", "Si 1.921 11.552 11.878", "Si 3.845 7.703 13.239", "Si 3.849 9.629 14.600", "Si 5.774 5.780 15.960", "Si 5.774 7.705 17.322", "H 5.915 7.701 7.670", "H -7.444 7.701 6.500", "H 0.256 3.851 6.500", "H -1.784 3.851 7.670", "H -3.594 3.851 6.500", "H 2.065 11.551 7.670", "H -3.594 7.701 6.500", "H -5.634 7.701 7.670", "H 2.065 3.851 7.670", "H -3.594 11.551 6.500", "H 4.105 7.701 6.500", "H 2.065 7.701 7.670", "H 0.256 7.701 6.500", "H -1.784 7.701 7.670", "H 0.256 11.551 6.500", "H -1.784 11.551 7.670", "Si 0.000 0.006 18.683", "Si 0.000 1.931 20.044", "Si -5.773 5.782 21.406", "Si -5.771 7.707 22.766", "Si -3.847 3.858 24.129", "Si -3.846 5.784 25.489", "Si -1.915 1.934 26.848", "Si -1.909 3.861 28.206", "Si 0.001 15.401 29.560", "Si 0.000 3.856 18.683", "Si 0.001 5.781 20.044", "Si 1.926 1.932 21.404", "Si 1.927 3.857 22.764", "Si -3.847 7.709 24.129", "Si -3.844 9.634 25.490", "Si -1.916 5.784 26.846", "Si -1.918 7.703 28.215", "Si 0.007 3.853 29.586", "Si -3.850 3.856 18.682", "Si -3.849 5.780 20.043", "Si -1.924 1.932 21.406", "Si -1.923 3.858 22.767", "Si 0.003 0.008 24.125", "Si 0.005 1.933 25.485", "Si -5.773 5.782 26.847", "Si -5.772 7.709 28.203", "Si 3.857 11.541 29.546", "Si -3.850 7.705 18.682", "Si -3.849 9.631 20.043", "Si -1.925 5.781 21.404", "Si -1.924 7.706 22.765", "Si 0.003 3.859 24.126", "Si 0.006 5.784 25.487", "Si 1.930 1.936 26.847", "Si 1.927 3.855 28.216", "Si -3.851 7.690 29.564", "Si 3.850 3.856 18.683", "Si 3.850 5.782 20.043", "Si -1.925 9.632 21.405", "Si -1.925 11.558 22.765", "Si 0.000 7.708 24.125", "Si -0.004 9.632 25.486", "Si 1.925 5.785 26.858", "Si 1.925 7.717 28.214", "Si 3.853 3.867 29.574", "Si 3.849 7.706 18.683", "Si 3.850 9.631 20.044", "Si 5.774 5.783 21.405", "Si 5.774 7.708 22.768", "Si -0.002 11.558 24.127", "Si 0.000 13.483 25.488", "Si 1.916 9.636 26.847", "Si 1.917 11.558 28.210", "Si 3.849 7.732 29.575", "Si 0.000 7.706 18.683", "Si 0.000 9.631 20.044", "Si 1.926 5.783 21.405", "Si 1.926 7.709 22.766", "Si 3.850 3.858 24.127", "Si 3.846 5.782 25.489", "Si -1.922 9.635 26.859", "Si -1.921 11.568 28.214", "Si 0.005 7.715 29.582", "Si 0.000 11.556 18.683", "Si 0.001 13.481 20.045", "Si 1.926 9.633 21.405", "Si 1.926 11.557 22.768", "Si 3.849 7.710 24.131", "Si 3.851 9.636 25.495", "Si 5.770 5.785 26.845", "Si 5.772 7.707 28.208", "Si -0.003 11.584 29.586", "Si -0.026 1.907 30.930", "Si 1.952 13.450 32.328", "Si -5.702 7.692 33.640", "Si -3.805 3.866 35.079", "Si -3.688 5.878 36.308", "Si 0.020 5.785 30.943", "Si -5.782 9.588 32.236", "Si 1.932 3.808 33.561", "Si -3.766 7.810 35.014", "Si -3.224 9.709 36.348", "Si -3.864 5.743 30.907", "Si 5.778 9.621 32.353", "Si -1.896 3.865 33.688", "Si -7.620 7.648 34.977", "Si 0.213 1.956 36.176", "Si -3.842 9.621 30.907", "Si -1.943 5.735 32.245", "Si -1.926 7.652 33.565", "Si 0.083 3.948 34.993", "Si 0.628 5.841 36.339", "Si 3.851 5.810 30.923", "Si -1.924 9.634 32.275", "Si -1.957 11.607 33.585", "Si -0.029 7.664 34.933", "Si -0.787 9.536 36.165", "Si 3.867 9.655 30.955", "Si 5.760 5.849 32.297", "Si 5.735 7.719 33.777", "Si -0.129 11.524 35.057", "Si -0.045 13.456 36.441", "Si 0.006 9.655 30.932", "Si 1.953 5.812 32.312", "Si 1.931 7.794 33.654", "Si 3.827 3.830 34.933", "Si 3.072 5.700 36.180", "Si 0.013 13.511 30.965", "Si 1.931 9.691 32.297", "Si 1.902 11.555 33.764", "Si 3.755 7.747 35.186", "Si 3.790 9.749 36.647", "Pt 0.093 6.270 38.673", "Pt 3.129 5.503 41.977", "Pt -2.775 11.153 42.594", "Pt 1.738 3.977 39.508", "Si 2.109 6.350 39.981", "Si 3.740 4.859 38.265", "Si -4.591 10.529 41.111", "Pt -3.806 10.092 38.690", "Pt -0.753 9.310 41.949", "Pt 1.087 7.320 42.585", "Pt -2.132 7.778 39.494", "Si -1.748 10.164 39.949", "Si -0.088 8.738 38.258", "Si -0.755 6.728 41.108", "Si 6.038 9.318 37.501", "Pt -2.739 3.463 39.058", "Pt 0.606 2.972 42.001", "Pt -5.290 8.627 42.569", "Pt -0.483 1.854 39.667", "Si -0.611 4.237 40.066", "Si 1.564 1.822 38.108", "Si -7.222 8.011 41.266", "Si 2.033 13.358 37.536", "Pt -6.547 7.315 39.065", "Pt -3.389 6.690 41.875", "Pt -1.451 4.789 42.484", "Si -4.453 7.938 39.997", "Si -2.215 5.683 38.151", "Si -3.489 4.249 41.149", "Pt 2.264 8.470 38.983", "Pt 5.771 8.152 41.946", "Pt -0.234 13.695 42.609", "Pt 4.494 6.758 39.697", "Si 4.357 9.133 40.195", "Si 6.459 7.060 38.195", "Si -2.095 13.064 41.233", "Pt -1.598 12.302 38.996", "Pt 1.892 11.986 41.955", "Pt 3.638 9.868 42.587", "Pt 0.654 10.643 39.713", "Si 0.496 13.011 40.188", "Si 2.595 11.126 38.342", "Si 1.773 9.237 41.227", "Si 1.165 4.891 43.258", "Pt -0.154 6.008 44.914", "Pt 3.211 5.586 47.955", "Pt -2.737 11.175 48.561", "Pt 1.944 4.250 45.627", "Si 1.220 4.907 49.340", "Si 1.852 6.658 46.273", "Si 3.841 4.803 44.258", "Si -4.641 10.587 47.260", "Pt -0.097 6.026 50.924", "Pt 1.828 4.101 51.614", "Si 1.853 6.643 52.270", "Si 3.778 4.718 50.268", "Si -2.737 8.671 43.203", "Pt -3.993 9.844 44.934", "Pt -0.635 9.436 47.956", "Pt 1.109 7.326 48.557", "Pt -1.909 8.081 45.610", "Si -2.631 8.755 49.337", "Si -2.002 10.489 46.275", "Si -0.016 8.648 44.250", "Si -0.800 6.741 47.256", "Pt -3.946 9.876 50.924", "Pt -2.021 7.951 51.614", "Si -1.996 10.492 52.270", "Si -0.071 8.567 50.268", "Si -1.404 2.366 43.216", "Pt -2.714 3.455 44.885", "Pt 0.645 3.017 47.959", "Pt -5.308 8.605 48.561", "Pt -0.613 1.698 45.609", "Si -1.346 2.341 49.339", "Si -0.722 4.101 46.263", "Si 1.294 2.256 44.241", "Si -7.219 8.039 47.262", "Pt -2.663 3.460 50.924", "Pt -0.738 1.535 51.614", "Si -0.713 4.076 52.270", "Si 1.212 2.151 50.268", "Si -5.297 6.191 43.237", "Pt -6.585 7.283 44.915", "Pt -3.208 6.861 47.957", "Pt -1.457 4.755 48.557", "Pt -4.468 5.541 45.592", "Si -5.197 6.188 49.341", "Si -4.574 7.943 46.271", "Si -2.571 6.098 44.188", "Si -3.363 4.194 47.247", "Pt -6.513 7.309 50.924", "Pt -4.588 5.385 51.614", "Si -4.563 7.926 52.270", "Si -2.638 6.001 50.268", "Si 3.737 7.454 43.221", "Pt 2.404 8.555 44.925", "Pt 5.777 8.159 47.954", "Pt -0.178 13.740 48.551", "Pt 4.525 6.826 45.604", "Si 3.786 7.479 49.333", "Si 4.422 9.238 46.248", "Si 6.399 7.413 44.230", "Si -2.083 13.161 47.250", "Pt 2.470 8.593 50.924", "Pt 4.395 6.668 51.614", "Si 4.420 9.209 52.270", "Si 6.345 7.284 50.268", "Si -0.152 11.267 43.215", "Pt -1.460 12.380 44.933", "Pt 1.931 12.009 47.949", "Pt 3.676 9.900 48.542", "Pt 0.671 10.666 45.599", "Si -0.060 11.325 49.337", "Si 0.550 13.070 46.258", "Si 2.553 11.247 44.225", "Si 1.770 9.313 47.250", "Pt -1.380 12.442 50.924", "Pt 0.545 10.517 51.614", "Si 0.570 13.059 52.270", "Si 2.495 11.134 50.268"], "doped": ["Si 7.388 7.701 7.928", "Si 0.037 1.927 9.214", "Si -5.741 5.776 10.573", "Si -5.774 7.701 11.933", "Si 3.851 11.551 13.293", "Si -3.842 5.776 14.654", "Si -1.915 1.926 16.014", "Si -1.912 3.851 17.375", "Si -0.311 3.851 7.928", "Si 0.037 5.776 9.214", "Si -5.741 9.626 10.573", "Si 1.925 3.851 11.933", "Si -3.848 7.701 13.293", "Si -3.841 9.626 14.654", "Si -1.915 5.776 16.015", "Si -1.912 7.701 17.375", "Si 3.539 11.551 7.928", "Si -3.813 5.776 9.214", "Si -1.891 1.927 10.573", "Si -1.924 3.851 11.933", "Si 7.701 7.701 13.293", "Si 0.008 1.926 14.654", "Si -5.765 5.776 16.015", "Si -5.762 7.701 17.375", "Si -4.161 7.701 7.928", "Si -3.813 9.626 9.214", "Si -1.891 5.776 10.573", "Si -1.924 7.701 11.933", "Si 0.001 3.851 13.293", "Si 0.008 5.776 14.654", "Si 1.934 1.926 16.014", "Si 1.937 3.851 17.376", "Si 3.538 3.851 7.928", "Si 3.886 5.776 9.214", "Si -1.891 9.626 10.573", "Si -1.924 11.551 11.933", "Si 0.001 7.701 13.293", "Si 0.008 9.626 14.654", "Si 1.934 5.776 16.015", "Si 1.937 7.701 17.375", "Si 3.538 7.701 7.928", "Si 3.886 9.626 9.214", "Si -1.891 13.476 10.573", "Si 5.775 7.701 11.933", "Si 0.001 11.551 13.293", "Si 0.008 13.475 14.654", "Si 1.934 9.626 16.014", "Si 1.937 11.550 17.376", "Si -0.311 7.701 7.928", "Si 0.037 9.626 9.214", "Si 1.958 5.776 10.573", "Si 1.925 7.701 11.933", "Si 3.851 3.851 13.293", "Si 3.858 5.776 14.654", "Si -1.916 9.626 16.015", "Si -1.913 11.550 17.376", "Si -0.311 11.551 7.928", "Si 0.037 13.476 9.214", "Si 1.958 9.626 10.573", "Si 1.925 11.551 11.933", "Si 3.851 7.701 13.293", "Si 3.858 9.626 14.654", "Si 5.784 5.776 16.015", "Si 5.787 7.701 17.375", "H 5.915 7.701 7.726", "H -7.444 7.701 6.555", "H 0.256 3.851 6.556", "H -1.784 3.851 7.725", "H -3.594 3.851 6.555", "H 2.065 11.551 7.725", "H -3.594 7.701 6.555", "H -5.634 7.701 7.726", "H 2.065 3.851 7.725", "H -3.594 11.551 6.555", "H 4.105 7.701 6.556", "H 2.065 7.701 7.725", "H 0.256 7.701 6.556", "H -1.784 7.701 7.725", "H 0.256 11.551 6.555", "H -1.784 11.551 7.725", "Si 0.014 0.001 18.736", "Si 0.017 1.925 20.097", "Si -5.756 5.776 21.458", "Si -5.752 7.700 22.821", "Si -3.825 3.852 24.179", "Si -3.820 5.775 25.541", "Si -1.892 1.927 26.897", "Si -1.885 3.850 28.260", "Si 0.033 15.394 29.605", "Si 0.014 3.851 18.737", "Si 0.017 5.776 20.097", "Si 1.943 1.925 21.458", "Si 1.947 3.850 22.816", "Si -3.825 7.701 24.181", "Si -3.819 9.627 25.541", "Si -1.891 5.774 26.900", "Si -1.889 7.696 28.264", "Si 0.033 3.837 29.636", "Si -3.836 3.851 18.736", "Si -3.833 5.775 20.097", "Si -1.906 1.926 21.459", "Si -1.902 3.852 22.818", "Si 0.023 -0.001 24.181", "Si 0.030 1.926 25.537", "Si -5.744 5.774 26.902", "Si -5.738 7.703 28.256", "Si 3.883 11.532 29.604", "Si -3.836 7.700 18.736", "Si -3.832 9.625 20.097", "Si -1.907 5.776 21.457", "Si -1.903 7.699 22.818", "Si 0.025 3.852 24.178", "Si 0.031 5.776 25.541", "Si 1.956 1.927 26.898", "Si 1.954 3.843 28.270", "Si -3.815 7.687 29.621", "Si 3.863 3.851 18.737", "Si 3.867 5.776 20.097", "Si -1.906 9.625 21.458", "Si -1.903 11.552 22.818", "Si 0.022 7.700 24.179", "Si 0.021 9.624 25.538", "Si 1.952 5.774 26.911", "Si 1.959 7.710 28.261", "Si 3.875 3.843 29.639", "Si 3.863 7.701 18.736", "Si 3.867 9.626 20.098", "Si 5.792 5.777 21.458", "Si 5.795 7.700 22.822", "Si 0.021 11.551 24.180", "Si 0.025 13.473 25.545", "Si 1.944 9.629 26.897", "Si 1.946 11.549 28.264", "Si 3.886 7.718 29.621", "Si 0.014 7.701 18.736", "Si 0.017 9.626 20.097", "Si 1.944 5.777 21.458", "Si 1.946 7.702 22.819", "Si 3.872 3.851 24.178", "Si 3.870 5.773 25.541", "Si -1.897 9.627 26.909", "Si -1.900 11.553 28.273", "Si 0.038 7.711 29.623", "Si 0.013 11.551 18.737", "Si 0.017 13.476 20.098", "Si 1.943 9.626 21.458", "Si 1.946 11.550 22.820", "Si 3.870 7.702 24.183", "Si 3.875 9.629 25.543", "Si 5.794 5.772 26.900", "Si 5.804 7.699 28.253", "Si 0.024 11.578 29.636", "Si 0.015 1.890 30.985", "Si 1.973 13.459 32.379", "Si -5.724 7.655 33.770", "Si -3.741 3.900 35.052", "Si -3.584 5.867 36.345", "Si 0.051 5.779 30.974", "Si -5.762 9.548 32.326", "Si 1.994 3.800 33.600", "Si -3.737 7.816 35.082", "Si -3.176 9.719 36.413", "Si -3.837 5.742 30.961", "Si 5.822 9.597 32.404", "Si -1.823 3.863 33.700", "Si -7.661 7.546 35.142", "Si 0.224 1.934 36.193", "Si -3.815 9.602 30.992", "Si -1.904 5.740 32.280", "Si -1.904 7.647 33.619", "Si 0.148 3.940 35.022", "Si 0.680 5.823 36.393", "Si 3.887 5.796 30.970", "Si -1.877 9.635 32.345", "Si -1.881 11.612 33.668", "Si 0.000 7.633 34.979", "Si -0.740 9.516 36.202", "Si 3.910 9.636 31.002", "Si 5.794 5.837 32.351", "Si 5.758 7.697 33.838", "Si -0.020 11.498 35.128", "Si -0.022 13.333 36.649", "Si 0.037 9.648 30.977", "Si 1.981 5.793 32.339", "Si 1.941 7.767 33.673", "Si 3.882 3.834 34.985", "Si 3.128 5.690 36.248", "Si 0.040 13.508 31.012", "Si 1.969 9.671 32.329", "Si 1.953 11.548 33.773", "Si 3.752 7.730 35.196", "Si 3.748 9.775 36.541", "Pt 0.126 6.285 38.719", "Pt 3.056 5.470 41.943", "Pt -2.719 11.218 42.515", "Pt 1.643 3.861 39.501", "Si 2.295 6.137 39.753", "Si 3.973 4.903 38.311", "Si -4.604 10.551 41.114", "Pt -3.779 10.108 38.756", "Pt -0.784 9.326 41.907", "Pt 1.073 7.356 42.643", "Pt -2.085 7.838 39.530", "Si -1.778 10.532 39.992", "Si -0.100 8.744 38.316", "Si -0.727 6.738 41.130", "Si 5.979 9.592 37.433", "Pt -2.718 3.479 39.116", "Pt 0.547 2.927 41.999", "Pt -5.285 8.636 42.555", "Pt -0.516 1.695 39.686", "Si -0.631 4.238 40.108", "Si 1.578 1.791 38.118", "Si -7.205 7.948 41.277", "Si 2.165 13.266 37.568", "Pt -6.400 7.235 39.057", "Pt -3.365 6.719 41.890", "Pt -1.460 4.793 42.528", "Si -4.404 7.959 40.007", "Si -2.171 5.715 38.228", "Si -3.503 4.278 41.179", "Pt 2.239 8.394 39.097", "Pt 5.682 8.080 41.943", "Pt -0.226 13.699 42.638", "Co 4.384 6.761 39.855", "Si 4.335 9.066 40.153", "Si 5.948 7.539 38.520", "Si -2.103 13.186 41.164", "Pt -1.300 12.935 38.758", "Pt 1.886 11.930 42.003", "Pt 3.652 9.881 42.599", "Pt 0.636 10.640 39.712", "Si 0.618 13.013 40.283", "Si 2.629 10.999 38.329", "Si 1.748 9.233 41.261", "Si 1.115 4.889 43.223", "Pt -0.155 6.003 44.935", "Pt 3.197 5.570 47.952", "Pt -2.738 11.181 48.556", "Pt 1.933 4.235 45.612", "Si 1.208 4.897 49.338", "Si 1.846 6.656 46.271", "Si 3.824 4.801 44.214", "Si -4.646 10.604 47.253", "Pt -0.097 6.026 50.924", "Pt 1.828 4.101 51.614", "Si 1.853 6.643 52.271", "Si 3.778 4.718 50.268", "Si -2.740 8.707 43.186", "Pt -3.972 9.884 44.894", "Pt -0.644 9.434 47.960", "Pt 1.107 7.323 48.560", "Pt -1.916 8.094 45.607", "Si -2.632 8.756 49.340", "Si -1.999 10.507 46.271", "Si -0.029 8.684 44.250", "Si -0.802 6.741 47.255", "Pt -3.946 9.876 50.924", "Pt -2.021 7.951 51.614", "Si -1.996 10.492 52.271", "Si -0.071 8.567 50.268", "Si -1.450 2.328 43.207", "Pt -2.709 3.457 44.903", "Pt 0.630 3.001 47.956", "Pt -5.303 8.616 48.548", "Pt -0.623 1.687 45.607", "Si -1.357 2.330 49.337", "Si -0.722 4.100 46.272", "Si 1.282 2.245 44.233", "Si -7.222 8.044 47.261", "Pt -2.663 3.460 50.924", "Pt -0.738 1.535 51.614", "Si -0.713 4.076 52.271", "Si 1.212 2.151 50.268", "Si -5.283 6.182 43.241", "Pt -6.575 7.289 44.914", "Pt -3.207 6.871 47.954", "Pt -1.457 4.757 48.565", "Pt -4.461 5.547 45.606", "Si -5.197 6.195 49.337", "Si -4.561 7.966 46.251", "Si -2.576 6.116 44.201", "Si -3.362 4.192 47.257", "Pt -6.513 7.309 50.924", "Pt -4.588 5.385 51.614", "Si -4.563 7.926 52.271", "Si -2.638 6.001 50.268", "Si 3.655 7.427 43.180", "Pt 2.410 8.567 44.943", "Pt 5.758 8.142 47.948", "Pt -0.179 13.747 48.547", "Pt 4.494 6.804 45.587", "Si 3.776 7.468 49.334", "Si 4.418 9.233 46.250", "Si 6.381 7.414 44.239", "Si -2.092 13.170 47.246", "Pt 2.470 8.593 50.924", "Pt 4.395 6.668 51.614", "Si 4.420 9.209 52.271", "Si 6.345 7.284 50.268", "Si -0.162 11.249 43.243", "Pt -1.454 12.408 44.929", "Pt 1.927 12.012 47.954", "Pt 3.679 9.903 48.550", "Pt 0.663 10.671 45.627", "Si -0.062 11.325 49.336", "Si 0.561 13.080 46.261", "Si 2.562 11.235 44.268", "Si 1.771 9.309 47.262", "Pt -1.380 12.442 50.924", "Pt 0.545 10.517 51.614", "Si 0.570 13.059 52.271", "Si 2.495 11.134 50.268"]}, "notes_on_the_results": {"warnings": ["In r²SCAN the Fermi level of the clean and doped cells lies at or past a band edge of Si. Carriers then limit the shift, which depends on the method's gap and the slab's thickness.", "In r²SCAN Co lies lower inside PtSi than on any site that was found at the interface.", "1 of the proposed sites gave no result in DFT, so a lower one may have been lost."]}, "run_times": ["r²SCAN relaxation in our DFT code, 5 runs (313 atoms): 595 to 1,084 s each on 16 vCPUs (AMD EPYC).", "search of the dopant's sites with the learned potential PET-MAD (313 atoms): 1,233 s on 16 vCPUs (Intel Xeon).", "r²SCAN relaxation in our DFT code, 23 runs (313 to 314 atoms): 851 to 2,366 s each on 32 vCPUs (AMD EPYC, Intel Xeon).", "r²SCAN single point in our DFT code, 10 runs (2 to 313 atoms): 3 to 687 s each on 16 vCPUs (AMD EPYC).", "r²SCAN relaxation in our DFT code, with no result as it passed its time limit: 14,404 s on 32 vCPUs (AMD EPYC).", "run in our DFT code that needed a larger machine (313 atoms): 1,324 s on 32 vCPUs (AMD EPYC).", "r²SCAN relaxation in our DFT code (313 atoms): 1,749 s on 60 vCPUs (Intel Xeon).", "r²SCAN single point in our DFT code, 6 runs (313 atoms): 514 to 676 s each on 32 vCPUs (AMD EPYC).", "run in our DFT code that needed a larger machine, 5 runs (313 to 314 atoms): 40 to 1,759 s each on 60 vCPUs (Intel Xeon).", "r²SCAN single point in our DFT code, 2 runs (313 to 314 atoms): 926 to 1,734 s each on 60 vCPUs (AMD EPYC, Intel Xeon).", "HSE06 single point in our DFT code, 8 runs (313 atoms): 331 to 711 s each on 60 vCPUs (AMD EPYC, Intel Xeon).", "r²SCAN band edges of a bulk crystal in our DFT code, 2 runs (2 atoms): 5 s each on 16 vCPUs (AMD EPYC).", "HSE06 band edges of a bulk crystal in our DFT code (2 atoms): 7 s on 16 vCPUs (AMD EPYC)."]}